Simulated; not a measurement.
{"series": "Defects on N's site in GaN, at a charge of +2, as scatterers of heat", "what_changes": "the guest", "about": "These values are gathered from the members' own records, and the series may have further members that aren't given here. A pair of members is compared in the methods that have both. The methods disagree on it if two put it in opposite orders, each by more than any stated margin, and it's otherwise too close to tell if one is within that margin. Signs are counted likewise. A percentage is null where the mean size is within the margin. Agreement between methods doesn't show that they're right.", "quantities": [{"quantity": "the thermal resistivity that 1e20 defects per cm³ add at 300 K, in m K/kW", "methods_and_checks": ["Each value is from VASP's force constants in that method, our T-matrix for one defect, and phono3py's Boltzmann equation, with our own sum over the three lowest branches. HSE06 and PBEsol take part of their force constants from r²SCAN, so the three aren't independent. Scattering by free carriers is left out, and for dopants that give them the measured added resistivity is typically four times r²SCAN's. For other impurities r²SCAN's is typically off by a factor of 1.6, either way. Both missed our pass mark of 1.5. Defects nearly always lower the conductivity, so the tally of signs says little here."], "members": [{"member": "F", "r²SCAN": 4.54, "HSE06": 4.48, "PBEsol": 4.57}, {"member": "Cl", "r²SCAN": 4.33, "HSE06": 4.09, "PBEsol": 4.45}, {"member": "Br", "r²SCAN": 6.31, "HSE06": 6.03, "PBEsol": 6.55}], "agreement": {"all methods": {"on_each_member's_sign": {"agree": 3, "disagree": 0}, "on_each_pair's_order": {"agree": 3, "disagree": 0}}, "HSE06 against r²SCAN": {"on_each_member's_sign": {"agree": 3, "disagree": 0}, "on_each_pair's_order": {"agree": 3, "disagree": 0}, "mean_difference": -0.193, "mean_absolute_difference_as_percent_of_the_mean_size": 3.8, "mean_absolute_difference_in_changes_between_members_as_percent_of_their_mean_size": 11.1}, "PBEsol against r²SCAN": {"on_each_member's_sign": {"agree": 3, "disagree": 0}, "on_each_pair's_order": {"agree": 3, "disagree": 0}, "mean_difference": 0.13, "mean_absolute_difference_as_percent_of_the_mean_size": 2.6, "mean_absolute_difference_in_changes_between_members_as_percent_of_their_mean_size": 10.6}}}, {"quantity": "the fall in the conductivity, as a mean over directions, at 300 K with 1e20 defects per cm³, in per cent", "methods_and_checks": ["Each value is from VASP's force constants in that method, our T-matrix for one defect, and phono3py's Boltzmann equation, with our own sum over the three lowest branches. HSE06 and PBEsol take part of their force constants from r²SCAN, so the three aren't independent. Scattering by free carriers is left out, and for dopants that give them the measured added resistivity is typically four times r²SCAN's. For other impurities r²SCAN's is typically off by a factor of 1.6, either way. Both missed our pass mark of 1.5. Defects nearly always lower the conductivity, so the tally of signs says little here."], "members": [{"member": "F", "r²SCAN": 51.8, "HSE06": 51.2, "PBEsol": 50.2}, {"member": "Cl", "r²SCAN": 50.6, "HSE06": 48.9, "PBEsol": 49.5}, {"member": "Br", "r²SCAN": 59.9, "HSE06": 58.6, "PBEsol": 59.1}], "agreement": {"margin": 1.0, "all methods": {"on_each_member's_sign": {"agree": 3, "disagree": 0}, "on_each_pair's_order": {"agree": 2, "disagree": 0, "too_close_to_tell": 1}}, "HSE06 against r²SCAN": {"on_each_member's_sign": {"agree": 3, "disagree": 0}, "on_each_pair's_order": {"agree": 3, "disagree": 0}, "mean_difference": -1.2, "mean_absolute_difference_as_percent_of_the_mean_size": 2.2, "mean_absolute_difference_in_changes_between_members_as_percent_of_their_mean_size": 11.8}, "PBEsol against r²SCAN": {"on_each_member's_sign": {"agree": 3, "disagree": 0}, "on_each_pair's_order": {"agree": 2, "disagree": 0, "too_close_to_tell": 1}, "mean_difference": -1.17, "mean_absolute_difference_as_percent_of_the_mean_size": 2.2, "mean_absolute_difference_in_changes_between_members_as_percent_of_their_mean_size": 8.6}}}, {"quantity": "the guest's mean stiffness against being moved alone, as a change in per cent from that of the atom that it replaces", "methods_and_checks": ["Each value is from VASP's force constants in that method, our T-matrix for one defect, and phono3py's Boltzmann equation, with our own sum over the three lowest branches. HSE06 and PBEsol take part of their force constants from r²SCAN, so the three aren't independent. Scattering by free carriers is left out, and for dopants that give them the measured added resistivity is typically four times r²SCAN's. For other impurities r²SCAN's is typically off by a factor of 1.6, either way. Both missed our pass mark of 1.5."], "members": [{"member": "F", "r²SCAN": -81.0, "HSE06": -81.0, "PBEsol": -81.0}, {"member": "Cl", "r²SCAN": -52.0, "HSE06": -52.0, "PBEsol": -52.0}, {"member": "Br", "r²SCAN": -41.0, "HSE06": -41.0, "PBEsol": -41.0}], "agreement": {"margin": 2.0, "all methods": {"on_each_member's_sign": {"agree": 3, "disagree": 0}, "on_each_pair's_order": {"agree": 3, "disagree": 0}}, "HSE06 against r²SCAN": {"on_each_member's_sign": {"agree": 3, "disagree": 0}, "on_each_pair's_order": {"agree": 3, "disagree": 0}, "mean_difference": 0.0, "mean_absolute_difference_as_percent_of_the_mean_size": 0.0, "mean_absolute_difference_in_changes_between_members_as_percent_of_their_mean_size": 0.0}, "PBEsol against r²SCAN": {"on_each_member's_sign": {"agree": 3, "disagree": 0}, "on_each_pair's_order": {"agree": 3, "disagree": 0}, "mean_difference": 0.0, "mean_absolute_difference_as_percent_of_the_mean_size": 0.0, "mean_absolute_difference_in_changes_between_members_as_percent_of_their_mean_size": 0.0}}}]}